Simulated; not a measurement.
{"formula": "Rb2LiAlCl6", "space_group": "Fm-3m", "property": "electric field gradients and quadrupole couplings", "method": {"name": "r²SCAN+rVV10", "program": "dft", "known_error": "In our tests on 74 crystals, 83 quadrupole couplings of various elements lay typically 10% from the measured ones, and within 25% four times in five, though small ones can be far off."}, "notes": ["The gradients are for atoms at rest. Vzz is the tensor's principal value of largest size. A coupling is the size of eQVzz/h, for the isotope's tabulated quadrupole moment Q (Stone, IAEA, INDC(NDS)-0833, 2021).", "The remaining notes are on the crystal's structure and ground state.", "The gap of a halide in r²SCAN+rVV10 is typically 25 to 35% too narrow, by our tests."], "values": {"sites": {"Rb": {"Vzz_1e21_V_per_m2": 0.0}, "Li": {"Vzz_1e21_V_per_m2": 0.0}, "Al": {"Vzz_1e21_V_per_m2": 0.0}, "Cl": {"Vzz_1e21_V_per_m2": 11.7, "asymmetry": 0.0, "Vzz_axis": "along ⟨100⟩ (along its bonds to Al and Li)", "isotope": "35Cl", "quadrupole_coupling_size_MHz": 23.1, "highest_NQR_line_MHz": 11.6}}}, "structure": {"cell": {"a": 9.783}, "sites": [["Rb", "8c", 0.25, 0.25, 0.25], ["Li", "4a", 0, 0, 0], ["Al", "4b", 0.5, 0.5, 0.5], ["Cl", "24e", 0.2616, 0, 0]], "relaxed_in": "r²SCAN+rVV10", "starting_structure": "a calculated one from the Alexandria database"}, "ground_state": {"method": "r²SCAN+rVV10", "program": "dft", "energy_above_hull_meV_per_atom": 0, "magnetic_order": "none"}, "notes_on_the_results": {"notes": ["Among the atoms of Cl, Vzz lies along 3 different directions.", "By Löwdin's projections, Cl's p orbital along the axis of Vzz holds 1.73 electrons, and the two across it 1.94 each on average. These counts move charge from anions to cations, so they compare only between sites with like neighbours, and to about 0.03 electron. In our tests such counts followed large changes of a gradient, but not always those of about 10%."]}, "run_times": {"this_property": ["r²SCAN+rVV10 single point with electric field gradients (10 atoms, 6×6×6 k-mesh): 19 s on 4 vCPUs (Intel Xeon).", "r²SCAN+rVV10 single point (10 atoms, 6×6×6 k-mesh): 13 s on 4 vCPUs (Intel Xeon).", "Together these used 2.1 vCPU-minutes."]}}